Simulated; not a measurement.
{"formula": "AgTaO3", "space_group": "R-3", "property": "refractive index and optical absorption", "method": {"name": "r²SCAN by independent particles, moved to HSE06's gap, without excitons, local fields, phonons or spin–orbit coupling", "program": "dft", "known_error": "In our tests on 54 crystals with direct gaps over 1.2 eV, it missed the refractive index measured below the gap by 3% on average, while Abbe numbers were about a quarter too high, and absorption near the edge was often only half the measured."}, "notes": ["The onsets share the error of HSE06's gap. In our tests on 25 oxides of early transition metals to which it gave 2 to 4 eV, HSE06 missed the measured gap, mostly an edge of absorption, by 0.4 eV on average, and was usually too wide.", "The remaining notes are on the crystal's structure and ground state.", "r²SCAN puts Cu's and Ag's filled d levels too high, so such a compound's gap is typically 0.8 to 1.5 eV too narrow, and can close."], "structure": {"cell": {"a": 5.355, "c": 16.424}, "sites": [["Ag", "6c", 0, 0, 0.1397], ["Ta", "6c", 0, 0, 0.3454], ["O", "18f", 0.0099, 0.3972, 0.9323]], "relaxed_in": "r²SCAN", "starting_structure": "a calculated one from the Open Quantum Materials Database"}, "values": {"refractive_index_at_long_wavelengths": 2.1, "electronic_permittivity": 4.41, "refractive_index_at_589_nm": 2.16, "refractive_index_at_589_nm_by_polarisation": {"across c": 2.17, "along c": 2.13}, "birefringence_at_long_wavelengths": 0.048, "birefringence_at_589_nm": 0.044, "abbe_number": 28, "onset_of_direct_absorption_at_1_per_μm_eV": 4.43, "onset_above_band_gap_eV": 0.48, "onset_of_direct_absorption_at_10_per_μm_eV": 4.83, "direct_absorption_at_589_nm_per_μm": 0, "efficiency_of_an_ideal_solar_cell_0.5_μm_thick_by_direct_absorption_percent": 0.0}, "ground_state": {"method": "r²SCAN", "program": "dft", "energy_above_hull_meV_per_atom": 23, "magnetic_order": "none"}, "notes_on_the_results": {"notes": ["Every transition is moved up by 1.25 eV, which makes the least direct gap 4.01 eV, as in HSE06. The band gap in HSE06 is 3.95 eV, and without phonons nothing is absorbed between the two.", "The transition across r²SCAN's least direct gap, at Γ, is weak: its Kane energy 2|p|²/m is 0.10 eV, as a mean over polarisations (0.15 across c and 0.00 along c). That is summed over the 2 transitions within about 0.03 eV of the lowest. The first transition at that point whose mean Kane energy is 1 eV or more lies 2.03 eV higher.", "Direct absorption that is under 1 per μm, but can still matter in a thick piece, begins at the least direct gap of 4.01 eV.", "The polarisations' onsets lie close together: their spread, from where one reaches 1 per μm to where all do, is 0.01 eV.", "Up to 11 eV, the mean ε₂, smoothed by 0.1 eV, has peaks of 4.2 at 5.6 eV, 5.1 at 6.8 eV and 5.2 at 7.8 eV.", "The remaining notes are on the crystal's structure and ground state.", "The crystal lies 23 meV per atom above another structure of this formula, one from the Materials Project in space group R-3c."]}, "run_times": {"this_property": ["HSE06 single point with band energies (10 atoms, 81 k-points, bands at 4 k-points): 14 s on 16 vCPUs (AMD EPYC).", "r²SCAN single point with independent-particle optics (10 atoms, 128 k-points, 90 bands, k·p interpolation between the k-points): 43 s on 4 vCPUs (Intel Xeon).", "r²SCAN single point with independent-particle optics (10 atoms, 128 k-points, 1 k-point for the optics, 27 empty bands): 7 s on 4 vCPUs (AMD EPYC).", "Together these used 7.1 vCPU-minutes."]}}